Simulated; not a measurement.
{"material": "Pm-3m VIr₃(111) on Pm-3m ZrRh₃(111)", "family": "joints between two conductors", "design": {"substrate": "ZrRh3", "film": "VIr3", "fit": 1}, "method": "One abrupt interface between two stoichiometric slabs in vacuum, at 0 K, with the film strained to the substrate. Indices are on the axes of each space group's standard setting. Each crystal was relaxed beforehand in r²SCAN+rVV10 in VASP. The learned potential PET-MAD ranked its faces and endings, and with D3 chose the arrangement, and but for magnetic metals and some other magnets set the film's thinning and inner displacements and each slab's far face, which DFT holds as they are. r²SCAN+rVV10 in our DFT code (PAW, 480 eV, dipole correction) relaxed up to 6 Å on each side of the interface, and the same atoms of each slab alone, for up to three pairs of endings. The values are those of the pair with the highest work of separation less the cost of its two cuts, which is the potential's less what the bare slabs gain in DFT.", "check_against_measurements": {"summary": "The works were compared with published values for 30 pairs. The 6 pairs of solid elements, whose values rest on estimated surface energies, were 0.27 J/m² off (root mean square), but the 24 of a metal on a carbide, nitride or boride, mostly measured as liquid drops and then raised by 28% (the median by which the solid metals' calculated surface energies exceed their liquids' measured surface tensions), were 1.3 J/m² too high on average, and their differences hardly beat predicting none (1.15 against 1.26 J/m²). The work functions of 41 faces, nearly all of elements, were 0.31 eV off, and 0.11 eV too low on average. Works between other compounds, and the distance, are unchecked. About a fifth of the library was added after this comparison: most of its magnets, ordered alloys and semimetals, every crystal of over 24 atoms, and those with Pr, Nd or a noble gas.", "properties": {"work of separation": {"bar": "missed, with an error in a change of 1.18 J/m², against a bar of 0.45 and 1.44 for predicting no change", "least_change_taken_as_resolved": "1.45 J/m²"}, "contact potential": {"bar": "missed, with an error in a change of 0.41 eV, against a bar of 0.30 and 0.82 for predicting no change", "least_change_taken_as_resolved": "0.45 eV"}}}, "warnings": ["Nothing tests how far the two crystals would react in time, or whether this interface could be grown. Other faces, endings or oxygen contents can give very different values."], "substrate": {"formula": "ZrRh3", "space_group": "Pm-3m", "lattice_lengths_A": [3.922, 3.922, 3.922], "face": "(111)", "cells_in_the_ending": 1, "outer_planes_before_relaxing": "ZrRh₃, ZrRh₃ at 2.3 Å", "on_the_relaxed_bare_face": "each element's outermost atom lies at a depth of 0.0 Å for Rh and 0.1 Å for Zr", "bare_work_function_eV": 4.52}, "film": {"formula": "VIr3", "space_group": "Pm-3m", "lattice_lengths_A": [3.8, 3.8, 3.8], "face": "(111)", "cells_in_the_ending": 1, "outer_planes_before_relaxing": "VIr₃, VIr₃ at 2.2 Å", "on_the_relaxed_bare_face": "each element's outermost atom lies at a depth of 0.0 Å for Ir and 0.1 Å for V", "note": "The lattice lengths are the unstrained crystal's, and the bare levels the strained film's.", "bare_work_function_eV": 5.37}, "fit": "1 cell of VIr₃(111) on 1 of ZrRh₃(111), with [01-1] along [10-1], in 26.6 Å² and 48 atoms; the film is strained by +3.2% and +3.2% in the plane and −1.1% along its normal", "values": {"work_of_separation_J_per_m2": 5.79, "shortest_distance_across_A": 2.61, "contact_potential_eV": 0.85}, "standard_errors": {}, "definitions": {"work_of_separation_J_per_m2": "The energy to part the interface into two relaxed slabs, with the film still strained.", "shortest_distance_across_A": "The shortest distance between an atom of the substrate and one of the film.", "contact_potential_eV": "The film's work function less the substrate's, on the bare faces that join."}, "search": ["the learned potential PET-MAD, with D3's dispersion, relaxed 32 placings, and has a work of separation of 6.02 J/m² for this one", "ZrRh₃ ends, before relaxing and in one cell of its face, in ZrRh₃, ZrRh₃ at 2.3 Å", "VIr₃ ends, before relaxing and in one cell of its face, in VIr₃, VIr₃ at 2.2 Å"], "other_endings": [], "bonding": "shortest distance across 2.61 Å (V–Rh, the film's atom first); contacts within 1.17 times their covalent radii and 0.7 Å of both atoms' shortest: V–Rh 11.3 per nm² at 2.61–2.62 Å, Ir–Rh 22.5 per nm² at 2.72–2.73 Å, Ir–Zr 11.3 per nm² at 2.86 Å", "structure": {"cell_A": [[5.546, 0.0, 0.0], [-2.773, 4.803, 0.0], [0.0, 0.0, 38.4]], "symbols": "Zr Rh Rh Rh Zr Rh Rh Rh Zr Rh Rh Rh Zr Rh Rh Rh Zr Rh Rh Rh Zr Rh Rh Rh V Ir Ir Ir V Ir Ir Ir V Ir Ir Ir V Ir Ir Ir V Ir Ir Ir V Ir Ir Ir", "substrate_atoms": 24, "positions_from_the_learned_potential_A": [[2.78, 1.6, 7.12], [-1.38, 4.0, 7.09], [0.0, 1.61, 7.1], [1.38, 4.0, 7.09], [-0.0, 3.21, 9.3], [4.15, 0.8, 9.3], [2.77, 3.2, 9.3], [1.39, 0.81, 9.3], [2.77, 4.8, 11.56], [1.39, 2.4, 11.56], [0.0, 4.8, 11.56], [-1.39, 2.4, 11.56], [2.77, 1.6, 13.8], [-1.39, 4.0, 13.81], [0.0, 1.6, 13.81], [1.39, 4.0, 13.81], [-0.0, 3.2, 16.06], [4.16, 0.8, 16.07], [2.77, 3.19, 16.07], [1.39, 0.8, 16.06], [0.0, 0.0, 18.26], [1.43, 2.38, 18.36], [2.77, 0.04, 18.36], [4.12, 2.38, 18.36], [-2.77, 4.8, 31.23], [0.0, 4.74, 31.3], [-1.34, 2.42, 31.3], [1.34, 2.42, 31.31], [-0.0, 3.18, 29.29], [2.77, 3.19, 29.21], [1.39, 0.79, 29.21], [4.15, 0.8, 29.21], [2.78, 1.6, 26.97], [-0.0, 1.59, 27.03], [1.39, 4.0, 27.03], [-1.4, 4.0, 27.03], [2.77, 4.79, 24.88], [0.0, 4.8, 24.87], [4.16, 2.39, 24.87], [1.39, 2.39, 24.87], [0.0, 3.2, 22.67], [2.77, 3.2, 22.7], [1.38, 0.79, 22.7], [4.16, 0.79, 22.7], [2.77, 1.59, 20.5], [0.0, 1.64, 20.56], [1.35, 3.98, 20.56], [-1.35, 3.97, 20.56]], "relaxed_positions_A": [[2.78, 1.6, 7.12], [-1.38, 4.0, 7.09], [0.0, 1.61, 7.1], [1.38, 4.0, 7.09], [-0.0, 3.21, 9.3], [4.15, 0.8, 9.3], [2.77, 3.2, 9.3], [1.39, 0.81, 9.3], [2.77, 4.8, 11.56], [1.39, 2.4, 11.56], [0.0, 4.8, 11.56], [-1.39, 2.4, 11.56], [2.78, 1.6, 13.81], [-1.38, 4.0, 13.81], [0.0, 1.6, 13.81], [1.38, 4.0, 13.81], [0.0, 3.2, 16.07], [4.16, 0.8, 16.07], [2.78, 3.19, 16.07], [1.4, 0.8, 16.07], [0.0, -0.0, 18.25], [1.43, 2.38, 18.38], [2.78, 0.03, 18.38], [4.13, 2.38, 18.38], [-2.76, 4.8, 31.23], [0.01, 4.74, 31.31], [-1.34, 2.42, 31.31], [1.34, 2.42, 31.31], [0.0, 3.18, 29.3], [2.78, 3.19, 29.21], [1.39, 0.8, 29.22], [4.16, 0.8, 29.21], [2.78, 1.6, 26.98], [0.0, 1.59, 27.04], [1.4, 4.0, 27.04], [-1.39, 4.0, 27.04], [2.77, 4.79, 24.88], [0.01, 4.81, 24.88], [4.16, 2.39, 24.88], [1.4, 2.39, 24.88], [0.01, 3.2, 22.67], [2.78, 3.21, 22.71], [1.39, 0.79, 22.72], [4.17, 0.79, 22.71], [2.77, 1.59, 20.48], [0.01, 1.64, 20.59], [1.35, 3.97, 20.59], [-1.34, 3.98, 20.58]], "largest_force_eV_per_A": 0.026}, "run_times": ["structure search with the learned potential PET-MAD and D3 (48 atoms): 122 s on 16 vCPUs (Intel Xeon).", "r²SCAN+rVV10 relaxation of a slab in our DFT code, 3 runs (24 to 48 atoms): 34 to 341 s each on 16 vCPUs (AMD EPYC, Intel Xeon).", "r²SCAN+rVV10 single point of a slab in our DFT code, 3 runs (24 to 48 atoms): 31 to 118 s each on 16 vCPUs (AMD EPYC, Intel Xeon)."]}